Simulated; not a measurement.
{"formula": "Fe6NiP4", "space_group": "P-6m2", "property": "plasma frequency and Fermi velocity", "method": {"name": "r²SCAN", "program": "The DFT code and BoltzTraP2 26.3.1", "known_error": "In our tests on 28 metals, its plasma frequencies missed the measured ones by 13% in the median and were mostly too high, most of all in the magnets Fe and FeSn, at 1.7 and 2.6 times the measured."}, "notes": ["BoltzTraP2 interpolated the bands from 980 irreducible k-points. The sums over the Fermi surface are at 300 K, without spin–orbit coupling, averaged over magnetic domains. The plasma frequency is Drude's, unscreened. All electrons are taken to have one mean free path λ, which isn't calculated. Correlations that make electrons heavier are left out.", "These are the figures of the magnetic order that is given, and can change much with that order.", "The remaining notes are on the crystal's structure and ground state.", "r²SCAN puts the magnetic metals Cr, Fe and Co too low in energy beside many of their compounds, so one that has been made can seem unstable, most of all where that element is among its competing phases.", "r²SCAN can give a metal moments that are too large, or that the real one lacks, and can choose the wrong order."], "caution": "The crystal's structure or ground state is in some doubt; see the notes after the results.", "structure": {"cell": {"a": 6.764, "c": 3.165}, "sites": [["Fe", "3j", 0.5385, 0.4615, 0], ["Fe", "3k", 0.1972, 0.8028, 0.5], ["Ni", "1a", 0, 0, 0], ["P", "1c", "1/3", "2/3", 0], ["P", "3k", 0.8312, 0.1688, 0.5]], "relaxed_in": "r²SCAN", "starting_structure": "a calculated one from the Alexandria database"}, "values": {"plasma_frequency_eV": 1.87, "rms_fermi_velocity_1e5_m_per_s": 1.75, "resistivity_times_mean_free_path_1e-16_ohm_m2": 28.6, "lowest_plasma_frequency_eV": 1.57, "highest_plasma_frequency_eV": 2.35, "resistivity_times_mean_free_path_along_best_axis_1e-16_ohm_m2": 16.3, "resistivity_times_mean_free_path_along_worst_axis_1e-16_ohm_m2": 45.8}, "ground_state": {"method": "r²SCAN", "program": "dft", "energy_above_hull_meV_per_atom": 107, "magnetic_order": "antiferromagnetic", "kind_of_order_is_decided_in_this_method": false}, "notes_on_the_results": {"notes": ["The plasma frequency is 1.57 eV in the ab plane and 2.35 along c, with a root mean square of 1.87. On their own k-mesh, these sums have 0.50 states per eV and atom at the Fermi level.", "The resistivity times λ is 45.8 × 10⁻¹⁶ Ω m² in the ab plane and 16.3 along c, with a harmonic mean of 28.6.", "The remaining notes are on the crystal's structure and ground state.", "The magnetic order is undecided, since the lowest states are too close to rank with confidence.", "In its magnetic order, a distortion strains the crystal by up to 0.6% and shifts atoms by up to 0.07 Å, which is averaged out in the structure that is given."]}, "run_times": {"this_property": ["r²SCAN single point with band energies, 10 runs (22 atoms, 512 k-points, spin-polarised): from 63 s (bands at 152 k-points) to 3.5 min (bands at 320 k-points) on 16 vCPUs (AMD EPYC), summing to 22 min.", "BoltzTraP2, band interpolation and Boltzmann transport, 4 runs (22 atoms, 20 bands): from 7 s (66 irreducible k-points) to 14 s (980 irreducible k-points) on 4 vCPUs (AMD EPYC), summing to 36 s.", "Together these used 5.9 vCPU-hours."]}}